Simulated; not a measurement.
{"formula": "(C4H6O4)(CH4N2S)2", "space_group": "P-1", "property": "band gap", "method": {"name": "HSE06, without phonons or spin–orbit coupling, but for the values that name the coupling", "program": "dft", "known_error": ""}, "notes": ["Coordinates of k are in the reciprocal axes of the conventional cell."], "structure": {"cell": {"a": 5.942, "b": 7.294, "c": 8.393, "alpha": 99.75, "beta": 109.25, "gamma": 113.06}, "sites": [["C", "2i", 0.0252, 0.0967, 0.2968], ["C", "2i", 0.0689, 0.4108, 0.7729], ["C", "2i", 0.4175, 0.007, 0.9115], ["H", "2i", 0.0712, 0.2365, 0.3998], ["H", "2i", 0.0673, 0.7284, 0.0635], ["H", "2i", 0.0686, 0.0458, 0.6732], ["H", "2i", 0.2069, 0.1129, 0.2827], ["H", "2i", 0.2118, 0.613, 0.4613], ["H", "2i", 0.2866, 0.4024, 1.0156], ["H", "2i", 0.3434, 0.7256, 0.3219], ["O", "2i", 0.1574, 0.9176, 0.8749], ["O", "2i", 0.4816, 0.9082, 0.1777], ["N", "2i", 0.0988, 0.3592, 0.9199], ["N", "2i", 0.1824, 0.6495, 0.347], ["S", "2i", 0.3448, 0.548, 0.7364]], "relaxed_in": "r²SCAN+rVV10", "starting_structure": "a measured one from the Crystallography Open Database"}, "values": {"band_gap_eV": 3.66, "gap_type": "indirect, but nearly direct", "valence_top_at": "zone-boundary point k = (0, 0.5, 0)", "conduction_bottom_at": "zone-boundary point k = (−0.5, 0.5, 0.5)", "least_direct_gap_eV": 3.68, "least_direct_gap_at": "zone-boundary point k = (−0.5, 0.5, 0.5)", "band_gap_with_spin_orbit_eV": 3.66}, "ground_state": {"method": "r²SCAN+rVV10", "program": "dft", "energy_above_hull_meV_per_atom": 149, "band_gap_eV": 2.71, "magnetic_order": "none"}, "notes_on_the_results": {"notes": ["Spin–orbit coupling doesn't change the gap in r²SCAN on this structure, and so is taken not to change HSE06's."]}, "run_times": {"this_property": ["HSE06 single point with band energies (30 atoms, 36 k-points, bands at 7 k-points): 17 s on 16 vCPUs (AMD EPYC).", "r²SCAN single point, 2 runs (30 atoms): 6 s (36 k-points) and 13 s (168 k-points) on 16 vCPUs (AMD EPYC).", "r²SCAN single point with band energies, 3 runs (30 atoms, 36 k-points): from 7 s (bands at 15 k-points) to 11 s (bands at 156 k-points) on 16 vCPUs (AMD EPYC), summing to 26 s.", "r²SCAN+SOC single point with band energies (30 atoms, 36 k-points, with a search for the band edges over many further k-points): 9 s on 16 vCPUs (AMD EPYC).", "Together these used 19 vCPU-minutes.", "Of these, the runs added for a study of the band edges with spin–orbit coupling (methods run: r²SCAN, r²SCAN+SOC) used 14 vCPU-minutes.", "A calculation may also rest on runs that weren't added for it."]}}